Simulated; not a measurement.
{"title": "Electromigration: the electrons' wind on Al as it jumps into a vacancy of CuAl", "method": "Plane-wave PAW DFT, at 570 eV with a Fermi–Dirac smearing of 0.1 eV and no spin–orbit coupling, in a cell of 100 sites at the cold lattice. r²SCAN relaxed this named jump's ends, from shaken starts, and its path, by a nudged elastic band of five images that also tried three routes to the side, and searched its start and top for lower electronic states. Other routes through the crystal weren't searched here. On a spline through that band, and with no further relaxation, 9 images gave self-consistent Hamiltonians on 4×4×4 k-points, which the program projected on s, p and d orbitals on 2×2×2. The highest energy is that of a parabola through the top three. The wind is from our own script, and not from that program. It sets each Hamiltonian into the infinite crystal, solves for the scattered waves at the Fermi level (broadened by 0.06 eV) to all orders, fills them as a current would with one relaxation time for all, and sums their work on the atom and its yielding neighbours. Between images it interpolates the Hamiltonians by a cubic, and takes more points of that wherever the force peaks. PBEsol, RPBE and LAK take the same path, scaled to each one's own volume of the crystal, and start from the same spin state. This is a jump in the bulk, whereas atoms in a thin line mostly move along its boundaries and faces. LAK's energies aren't given.", "our tests": "From cells of 64 sites to ones of 108 or 125, r²SCAN's K changed by 1 to 11% for the own atoms of Al, Cu and Mo, by 9 µΩ·cm (over half of a value near zero) for Rh's, and by 40% for Ni in NiAl. From about 100 sites to twice as many, it changed by 7% for that jump and by 4% for one of Al in CuAl2. Twice as many images changed it by 2% or less for Mn in Cu and Nb in Al3Nb, by 3 and 12 µΩ·cm (17% and nearly all, of values near zero) for Ir in IrAl and Rh in RhSi, and by 6 to 48% for Co in Cu, Rh, Ir, W and Co2Si, whose electronic state seems to switch on the way. A band of 11 images changed it by at most 5% in five crooked jumps, and twice the broadening raised Mo's by 11%. On unrelaxed jumps in PBEsol, a rough second route through the program's own linear response gave the force at the top within about 15% in Cu and Al and 35% in Mo. The single relaxation time is untested, and matters most where electrons and holes nearly cancel.", "lab check": "This method missed its lab check. Against 14 firmly measured effective charges times resistivities, nearly all in noble or simple metals, the main method had the wrong sign in 1 (sodium, whose cold cell distorted), and erred by a factor of 1.7 on average, with a wrong sign counted as tenfold. Against 14 less certain ones it had the wrong sign in 4, and the factor was 3.3. In transition metals its sign was wrong in 3 of 4. Most measurements include the direct force, and laboratories differ severalfold. We found none for Ru, Mo, Rh, Ir, W or a compound.", "host": {"formula": "CuAl", "structure": "space group C2/m", "space group": "C2/m (12)", "a, b and c in r²SCAN, Å": [11.977, 4.065, 6.856], "α, β and γ, degrees": [90.0, 124.9, 90.0]}, "jump": {"sites": "from the Al site 2d to the Al site 4i (number 1)", "length, Å": 2.87, "in units of a, b and c": [0.16, -0.5, -0.04], "its path, in r²SCAN": "With its copies this jump leads only along chains."}, "result": {"about": "K is the current's work over the whole jump, divided by the jump's length, the charge e and the current density. It's negative where the atom is pushed along the electrons' flow, towards the anode, and K over the metal's resistivity is the wind's part of this jump's effective charge Z*. The field's direct force isn't in it. An element's measured Z* combines all the jumps that carry it through the crystal, and a solute's also has the flow of vacancies around it.", "the wind's coefficient K, in µΩ·cm, for a current along the jump": {"r²SCAN": -82, "PBEsol": -75, "RPBE": -83, "LAK": -90}, "K with the Fermi level 0.05 eV lower and higher, in r²SCAN": [-84, -81], "direction": "As calculated, with the current along the jump, the wind pushes it along the electrons' flow in each method, and their range is 18% of their mean.", "the size of its mean force at 10 MA/cm², in r²SCAN, eV/µm": 0.082, "the highest energy over the start, with no current, eV": {"r²SCAN": 0.34, "PBEsol": 0.25, "RPBE": 0.27}, "rates": {"about": "The common logarithm of (kT/h) exp(−E/kT), per second, for this jump once the vacancy is there, with the highest energy as E. The prefactor is assumed, so it may be a power of ten or two off. In our tests, larger cells changed such barriers by up to 7%, or by up to about 2.5 powers of ten at 105 °C.", "105 °C": {"r²SCAN": 8.4, "PBEsol": 9.6, "RPBE": 9.3}, "400 °C": {"r²SCAN": 10.6, "PBEsol": 11.3, "RPBE": 11.1}}, "the highest energy over the end, for the jump back, eV": {"r²SCAN": 0.76, "PBEsol": 0.7, "RPBE": 0.65}}, "along the path, in r²SCAN": {"the atom's progress along the jump at each image, Å": [0.16, 0.45, 0.78, 1.14, 1.51, 1.86, 2.19, 2.5, 2.78], "energy at each image, eV": [0.0, 0.08, 0.25, 0.34, 0.27, 0.08, -0.14, -0.33, -0.42], "K in each stretch between images, µΩ·cm": [-47, -82, -114, -137, -133, -101, -55, -25], "its nearest atoms in r²SCAN, Å": {"at the start": ["1 Cu at 2.36", "1 Cu at 2.43", "1 Cu at 2.50", "1 Cu at 2.51", "1 Cu at 2.57", "1 Cu at 2.65", "1 Al at 2.80", "1 Al at 2.83"], "at the top": ["1 Cu at 2.31", "1 Cu at 2.37", "1 Cu at 2.52", "1 Al at 2.65"]}, "the whole defect's resistivity, µΩ·cm per at.%": {"by our script, with Ziman's formula, along the jump": {"at the start": 10.5, "at the middle image": 12.0}, "at the start, as a mean over directions": {"by that formula": 10.1, "by the program's own solver, in r²SCAN": 10.1}}}, "series": ["The electrons' wind on the host atoms in conductors for wiring"], "structures, in r²SCAN": {"crystal": {"primitive vectors, Å": [[0.0, -4.0646, 0.0], [-5.9887, 2.0323, 0.0005], [-2.067, 2.0323, -5.6235]], "atoms, Å": ["Al -4.0278 0 -2.8115", "Al -2.0112 -2.0323 -3.0278", "Al -6.0445 2.0323 -2.5952", "Al -1.4504 -2.0323 -0.0246", "Al -6.6052 2.0323 -5.5984", "Cu 0 0 0", "Cu -5.9096 0 -4.2724", "Cu -2.146 0 -1.3506", "Cu -3.792 -2.0323 -1.2823", "Cu -4.2636 2.0323 -4.3407"], "supercell, in primitive vectors": [[-2, 0, 1], [3, 0, 1], [1, 2, 0]]}, "the jump's two sites, Å": [[-4.0278, 0.0, -2.8115], [-2.0112, -2.0323, -3.0278]], "the atom and its nearest at the start, from its first site": ["Al 0.135 -0.081 -0.072", "Cu 1.855 0.06 1.54", "Cu -1.865 0.001 -1.45", "Cu 0.295 -2.032 1.485", "Cu -0.284 -2.034 -1.595", "Cu -0.224 2.023 -1.51", "Cu 0.227 2.044 1.516", "Al 0.52 -0.008 -2.846", "Al 2.04 2.006 -0.198", "Al -1.974 -2.031 0.228", "Al -0.497 -0.015 2.784", "Al -2.003 1.988 0.225", "Al 3.885 -0.112 0.192", "Cu 1.953 -2.033 -2.826", "Al 0.136 -3.985 -0.073", "Cu 1.964 2.035 -2.812", "Cu -1.955 -2.033 2.805", "Al -3.971 -0.018 -0.223", "Cu -1.958 2.023 2.815", "Al -0.006 4.06 0.011", "Al 2.561 -2.034 2.698"], "the atom and its nearest at the top, from its first site": ["Al 0.996 -0.633 -0.455", "Cu 1.829 0.078 1.582", "Cu -0.375 -2.102 -1.707", "Cu 0.312 -2.038 1.522", "Al 0.457 0.007 -2.969", "Cu 1.921 -1.998 -2.748", "Al 2.034 2.03 -0.184", "Cu -1.769 -0.017 -1.429", "Al 3.895 -0.082 0.218", "Cu -0.184 1.964 -1.465", "Al -1.929 -1.985 0.229", "Al 3.392 0 -2.749", "Cu 0.243 2.062 1.527", "Al 0.131 -3.961 -0.078", "Cu 4.081 -2.025 -1.464", "Al -0.489 -0.01 2.731", "Cu 1.959 2.028 -2.807", "Al 2.571 -2.038 2.716", "Al -1.976 1.952 0.229", "Cu 1.854 -4.136 1.539", "Cu -0.184 -2.051 -4.224"]}, "run_times": ["r²SCAN relaxation of the perfect crystal (10 atoms): 43 s on 8 vCPUs (AMD EPYC).", "r²SCAN relaxations and nudged elastic band in the DFT code (99 atoms): 2,925 s on 16 vCPUs (AMD EPYC).", "r²SCAN single points along a jump, with their models in local orbitals, in the DFT code (99 atoms): 4,496 s on 32 vCPUs (Intel Xeon).", "PBEsol stresses of the perfect crystal, for its volume, in the DFT code (10 atoms): 108 s on 8 vCPUs (AMD EPYC).", "PBEsol single points along a jump, with their models in local orbitals, in the DFT code (99 atoms): 1,995 s on 32 vCPUs (Intel Xeon).", "RPBE stresses of the perfect crystal, for its volume, in the DFT code (10 atoms): 80 s on 8 vCPUs (AMD EPYC).", "RPBE single points along a jump, with their models in local orbitals, in the DFT code (99 atoms): 4,069 s on 32 vCPUs (Intel Xeon).", "LAK stresses of the perfect crystal, for its volume, in the DFT code (10 atoms): 170 s on 8 vCPUs (AMD EPYC).", "LAK single points along a jump, with their models in local orbitals, in the DFT code (99 atoms): 1,947 s on 32 vCPUs (AMD EPYC).", "r²SCAN residual resistivity in the DFT code (99 atoms): 411 s on 16 vCPUs (AMD EPYC)."]}